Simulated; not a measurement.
{"material": "amorphous SiO₂/largely crystalline HfO₂ with an oxide layer of 75% Sc and 25% In", "family": "dipole layers between amorphous silica and largely crystalline hafnia", "design": {"dopant": "Sc", "codopant": "In", "share": 25}, "added_cations_1e14_per_cm2": {"In": 1.81, "Sc": 5.44}, "method": "Learned potentials made this structure. NEP89 quenched the two films, and PET-MAD relaxed them, and then, with every mass set to 25 u, melted the middle of the stack at 5000 K, held it at 3200 K for 4.5 ps, cooled it to 1400 K in 9 ps and then to 100 K, and relaxed it. r²SCAN at 500 eV (PAW, Γ point, dipole correction) then relaxed it for up to 12 steps, towards 0.12 eV/Å. Atoms tagged 0 stayed where the potentials put them, and those tagged 2 moved as one body. The undoped stacks' and crystalline oxides' values were calculated beforehand in the DFT code, with the same PAW files. A threshold shift is the vacuum step of a blank, which is the same stack with a layer of HfO₂, less this stack's.", "check_against_measurements": "This method missed its check: for six elements, differences between mean shifts were 0.32 V off, where 0.25 was allowed and predicting no change gives 0.44. That supports a large change's direction, and not its size. The other quantities are unchecked. No measured shift was compared for In. Measured with Sc alone, in other stacks: −0.05 V for a whole film of its oxide, with fixed charge taken out (Adachi et al., ECS Transactions 11(4), 157, 2007).", "limits": "There is no silicon channel, gate metal or fixed charge, and the layer was put at the interface by hand. The potentials have no explicit long-range electrostatics. PET-MAD's energies favour large dipoles more than r²SCAN's do, so it probably exaggerates differences between layers. The slab's free faces can set its gap. The melt's height is fixed by an assumed volume for each oxide, which the added thickness mostly repeats.", "note": "This is one small glass. Its step scatters from glass to glass by 0.6 to 1.2 V, depending on the layer, so only the mean of many is a prediction. A state's shares are as the DFT code divides it among the atoms, and another division would give other shares.", "zero_of_the_shifts": "The blank only adds HfO₂ to HfO₂, which should shift nothing, yet its vacuum step lies 0.26 ± 0.05 V from that of the stack with no layer, for an unknown cause. So the zero of these shifts is unsure by about that much, and those from the blank were mostly more negative than the measured ones. This layer's mean shift is negative from the blank and positive from the stack with no layer, so the calculation doesn't show which way it moves a threshold.", "threshold_shift_of_all_cells_V": {"mean": -0.006, "standard_error": 0.071, "cells": 124, "mean_from_the_stack_with_no_layer": 0.261}, "r2SCAN": {"vacuum_step_hafnia_less_silica_eV": -2.46, "slab_gap_eV": 3.403, "highest_filled_state_shares": {"O": 0.93, "Si": 0.02, "Hf": 0.0, "In": 0.02, "Sc": 0.03}, "lowest_empty_state_shares": {"O": 0.47, "Si": 0.03, "Hf": 0.04, "In": 0.39, "Sc": 0.07}, "threshold_shift_V": 0.868, "largest_force_left_eV_per_angstrom": 0.11, "dopants": {"In": {"effective_coordination_number": 4.02, "oxygen_bond_angstrom": 2.082, "share_of_its_oxygens_on_Si": 0.62, "share_of_its_oxygens_on_Hf": 0.12}, "Sc": {"effective_coordination_number": 4.86, "oxygen_bond_angstrom": 2.068, "share_of_its_oxygens_on_Si": 0.44, "share_of_its_oxygens_on_Hf": 0.6}}, "Si_O_Si_bridges": 38, "oxygens_on_one_Si": 20, "O_O_bonds": 0}, "structure_from_the_learned_potentials": {"cell_angstrom": [10.5, 10.5, 28.0], "elements": "O O O Si O Si O Si O O O Si Si O Si O Si O O Si O O O Si Si O O O Si Si O Si O Si O Si O Si O Si O O Si O Si O O O O Si O O O O O O O O O O Si O Si O Si O O O O O Si O O O O O Hf O Hf Hf Hf Hf O O O O Hf O O Hf O O Hf O O Hf O O Hf O O O Hf O O O O Hf O Hf Hf O O O Hf O Hf O Hf O Hf O O Hf O O O O O O O O O O Hf Hf O Hf O Hf O O Hf O O O O O In O Sc O O Sc Sc O Sc Sc O O Sc O In O", "tags": "00010110010111000001011011011100011010101001101101001010110000110101000111112111221121212222221222112111212122122211121211122221211211212212211211111111111111111111", "positions_angstrom": [[5.747, 2.725, 7.586], [1.735, 3.892, 5.617], [0.318, 4.396, 7.764], [5.974, 3.443, 9.018], [6.294, 5.914, 7.446], [5.205, 1.976, 11.679], [2.127, 4.04, 9.707], [0.259, 4.372, 6.136], [9.318, 0.576, 5.356], [0.281, 5.19, 18.248], [5.131, 6.697, 5.35], [2.057, 0.164, 15.632], [0.528, 4.413, 9.387], [1.671, 7.381, 12.916], [8.843, 1.992, 6.016], [10.344, 5.91, 5.733], [7.461, 5.685, 8.548], [9.013, 8.357, 5.995], [1.593, 8.544, 7.72], [5.758, 8.837, 12.062], [6.5, 4.325, 5.395], [5.648, 9.522, 10.568], [3.154, 8.782, 10.063], [5.953, 2.95, 5.997], [2.918, 7.976, 8.66], [6.699, 4.803, 11.998], [3.918, 0.04, 8.582], [10.074, 3.292, 10.08], [5.558, 6.697, 15.338], [4.171, 10.051, 10.11], [9.634, 3.344, 5.526], [9.035, 6.769, 6.197], [1.346, 0.962, 8.388], [3.338, 5.119, 9.878], [8.148, 0.292, 14.889], [6.416, 5.857, 5.816], [3.628, 5.494, 11.417], [2.049, 9.017, 6.237], [9.392, 0.036, 12.521], [10.226, 0.905, 8.419], [7.282, 6.467, 9.937], [4.352, 7.884, 7.689], [3.193, 3.701, 6.345], [2.756, 6.442, 9.119], [7.177, 6.287, 11.538], [0.735, 9.336, 5.38], [0.193, 5.787, 10.139], [4.759, 4.503, 9.302], [9.304, 1.963, 7.585], [8.428, 9.797, 13.571], [8.743, 6.346, 7.77], [9.842, 10.011, 7.692], [5.313, 6.151, 16.9], [4.4, 3.028, 5.432], [1.36, 0.058, 11.491], [3.531, 5.275, 6.826], [5.914, 2.427, 10.293], [4.141, 2.935, 12.522], [7.236, 1.981, 5.681], [2.794, 10.474, 6.344], [9.833, 9.723, 6.092], [7.792, 6.409, 5.242], [10.327, 10.19, 11.167], [3.098, 0.962, 16.654], [3.943, 6.858, 6.452], [9.771, 0.658, 9.966], [7.516, 4.09, 8.865], [0.574, 0.202, 16.34], [2.828, 7.73, 5.639], [3.059, 2.506, 7.467], [2.815, 0.906, 7.697], [7.037, 9.382, 12.871], [10.262, 7.871, 16.831], [7.542, 2.791, 16.882], [7.593, 5.35, 17.976], [10.236, 5.28, 13.225], [0.426, 5.712, 22.328], [5.652, 3.572, 15.18], [7.078, 2.1, 14.567], [0.342, 1.408, 18.523], [2.177, 8.376, 21.223], [7.425, 5.712, 22.328], [0.311, 2.847, 17.054], [6.994, 6.182, 14.873], [7.426, 6.965, 20.744], [9.108, 8.574, 14.455], [9.175, 8.376, 21.226], [4.048, 9.027, 17.421], [7.424, 4.241, 20.94], [5.672, 3.125, 21.23], [0.424, 9.491, 20.94], [9.174, 4.564, 22.755], [7.427, 0.46, 22.334], [7.423, 1.714, 20.752], [9.176, 8.026, 19.153], [0.425, 0.459, 22.334], [5.68, 9.813, 22.755], [2.175, 4.562, 22.757], [2.022, 4.205, 17.419], [2.162, 2.927, 19.037], [7.428, 9.493, 20.936], [5.73, 7.967, 19.151], [9.256, 4.204, 17.48], [2.218, 3.861, 15.441], [5.67, 1.757, 22.706], [9.555, 4.993, 15.711], [2.173, 7.005, 22.695], [9.348, 9.482, 16.414], [5.675, 7.007, 22.698], [3.924, 5.712, 22.326], [7.401, 1.606, 18.654], [3.922, 4.239, 20.938], [9.173, 9.811, 22.758], [9.177, 1.755, 22.706], [5.916, 4.131, 17.196], [5.676, 0.583, 18.273], [5.61, 9.785, 16.554], [2.172, 1.752, 22.708], [7.474, 7.296, 18.539], [5.672, 4.566, 22.752], [3.637, 1.412, 18.61], [2.685, 6.024, 17.708], [4.03, 3.259, 17.309], [2.173, 3.122, 21.232], [0.425, 6.964, 20.742], [3.925, 6.965, 20.742], [2.178, 9.81, 22.753], [4.312, 6.199, 14.336], [9.178, 7.005, 22.7], [9.06, 0.398, 18.075], [2.126, 8.184, 19.162], [0.425, 1.712, 20.75], [5.485, 0.939, 15.43], [2.005, 0.406, 18.902], [9.173, 3.124, 21.231], [3.823, 7.437, 18.505], [3.922, 1.713, 20.75], [5.678, 8.376, 21.223], [8.694, 3.014, 13.835], [3.927, 0.459, 22.333], [3.93, 9.492, 20.939], [10.194, 8.636, 10.88], [3.182, 7.964, 13.851], [0.425, 4.239, 20.94], [4.32, 9.112, 12.736], [4.032, 0.868, 11.155], [9.146, 2.814, 19.111], [2.436, 1.16, 14.37], [9.514, 3.57, 11.979], [2.408, 9.167, 15.197], [0.514, 7.171, 18.56], [5.326, 8.289, 15.203], [8.5, 6.782, 12.302], [0.116, 6.927, 11.69], [3.851, 2.42, 15.332], [0.818, 2.92, 12.852], [0.328, 3.821, 14.53], [8.895, 6.414, 14.342], [5.97, 3.123, 19.016], [6.332, 1.641, 12.771], [4.842, 4.938, 12.754], [7.406, 8.814, 17.068], [2.237, 1.625, 12.312], [5.898, 7.214, 12.0]]}, "structure_after_r2SCAN": {"cell_angstrom": [10.5, 10.5, 28.0], "elements": "O O O Si O Si O Si O O O Si Si O Si O Si O O Si O O O Si Si O O O Si Si O Si O Si O Si O Si O Si O O Si O Si O O O O Si O O O O O O O O O O Si O Si O Si O O O O O Si O O O O O Hf O Hf Hf Hf Hf O O O O Hf O O Hf O O Hf O O Hf O O Hf O O O Hf O O O O Hf O Hf Hf O O O Hf O Hf O Hf O Hf O O Hf O O O O O O O O O O Hf Hf O Hf O Hf O O Hf O O O O O In O Sc O O Sc Sc O Sc Sc O O Sc O In O", "tags": "00010110010111000001011011011100011010101001101101001010110000110101000111112111221121212222221222112111212122122211121211122221211211212212211211111111111111111111", "positions_angstrom": [[5.747, 2.725, 7.586], [1.735, 3.892, 5.617], [0.318, 4.396, 7.764], [5.963, 3.465, 9.0], [6.294, 5.914, 7.446], [5.192, 1.962, 11.636], [2.14, 4.027, 9.721], [0.259, 4.372, 6.136], [9.318, 0.576, 5.356], [0.297, 5.252, 18.04], [5.131, 6.697, 5.35], [2.026, 0.254, 15.441], [0.54, 4.363, 9.364], [1.642, 7.411, 12.812], [8.843, 1.992, 6.016], [10.344, 5.91, 5.733], [7.461, 5.685, 8.548], [9.013, 8.357, 5.995], [1.593, 8.544, 7.72], [5.741, 8.848, 11.989], [6.5, 4.325, 5.395], [5.653, 9.514, 10.493], [3.146, 8.773, 10.053], [5.953, 2.95, 5.997], [2.916, 7.963, 8.654], [6.754, 4.825, 11.971], [3.918, 0.04, 8.582], [10.106, 3.201, 10.003], [5.563, 6.794, 15.194], [4.161, 10.037, 10.093], [9.634, 3.344, 5.526], [9.035, 6.769, 6.197], [1.346, 0.962, 8.388], [3.346, 5.117, 9.892], [8.088, 0.337, 14.796], [6.416, 5.857, 5.816], [3.664, 5.44, 11.437], [2.049, 9.017, 6.237], [9.372, 0.117, 12.458], [10.226, 0.905, 8.419], [7.249, 6.496, 9.908], [4.352, 7.884, 7.689], [3.193, 3.701, 6.345], [2.741, 6.438, 9.147], [7.169, 6.326, 11.502], [0.735, 9.336, 5.38], [0.108, 5.699, 10.136], [4.758, 4.53, 9.278], [9.304, 1.963, 7.585], [8.391, 9.862, 13.466], [8.743, 6.346, 7.77], [9.842, 10.011, 7.692], [5.294, 6.271, 16.763], [4.4, 3.028, 5.432], [1.335, 0.066, 11.417], [3.531, 5.275, 6.826], [5.87, 2.442, 10.254], [4.151, 2.902, 12.53], [7.236, 1.981, 5.681], [2.794, 10.474, 6.344], [9.833, 9.723, 6.092], [7.792, 6.409, 5.242], [10.295, 10.211, 11.117], [3.053, 1.102, 16.429], [3.943, 6.858, 6.452], [9.716, 0.668, 9.937], [7.516, 4.09, 8.865], [0.563, 0.272, 16.199], [2.828, 7.73, 5.639], [3.059, 2.506, 7.467], [2.815, 0.906, 7.697], [7.008, 9.42, 12.789], [10.268, 7.872, 16.555], [7.538, 2.874, 16.626], [7.616, 5.436, 17.737], [10.196, 5.349, 13.082], [0.448, 5.812, 22.057], [5.64, 3.695, 14.906], [7.107, 2.19, 14.432], [0.377, 1.499, 18.247], [2.199, 8.476, 20.952], [7.447, 5.812, 22.057], [0.336, 2.944, 16.772], [6.995, 6.234, 14.778], [7.448, 7.065, 20.473], [9.107, 8.654, 14.322], [9.197, 8.476, 20.955], [4.071, 9.177, 17.194], [7.445, 4.341, 20.669], [5.694, 3.225, 20.959], [0.446, 9.591, 20.669], [9.196, 4.664, 22.484], [7.448, 0.56, 22.063], [7.445, 1.814, 20.481], [9.201, 8.122, 18.874], [0.447, 0.559, 22.063], [5.702, 9.913, 22.484], [2.197, 4.662, 22.486], [2.045, 4.31, 17.162], [2.175, 3.028, 18.774], [7.45, 9.593, 20.666], [5.744, 8.071, 18.897], [9.275, 4.294, 17.264], [2.244, 3.976, 15.199], [5.692, 1.857, 22.435], [9.599, 5.074, 15.522], [2.195, 7.105, 22.424], [9.352, 9.519, 16.261], [5.697, 7.107, 22.427], [3.946, 5.812, 22.055], [7.427, 1.699, 18.404], [3.944, 4.339, 20.667], [9.195, 9.911, 22.487], [9.198, 1.855, 22.435], [5.919, 4.23, 16.939], [5.715, 0.678, 18.043], [5.651, 9.895, 16.33], [2.194, 1.852, 22.438], [7.484, 7.371, 18.305], [5.694, 4.666, 22.481], [3.665, 1.515, 18.345], [2.644, 6.162, 17.443], [4.045, 3.369, 17.052], [2.195, 3.222, 20.962], [0.447, 7.064, 20.472], [3.947, 7.065, 20.471], [2.199, 9.91, 22.482], [4.297, 6.269, 14.253], [9.199, 7.105, 22.429], [9.059, 0.49, 17.876], [2.142, 8.298, 18.898], [0.447, 1.812, 20.48], [5.448, 1.061, 15.25], [2.038, 0.518, 18.686], [9.195, 3.224, 20.96], [3.837, 7.558, 18.236], [3.944, 1.813, 20.48], [5.7, 8.476, 20.952], [8.737, 3.044, 13.716], [3.949, 0.559, 22.062], [3.952, 9.592, 20.668], [10.13, 8.664, 10.841], [3.143, 7.998, 13.734], [0.447, 4.339, 20.67], [4.292, 9.14, 12.625], [4.019, 0.865, 11.121], [9.174, 2.901, 18.855], [2.343, 1.24, 14.171], [9.457, 3.676, 11.836], [2.381, 9.25, 15.04], [0.565, 7.223, 18.289], [5.358, 8.378, 15.024], [8.472, 6.885, 12.239], [0.088, 6.95, 11.601], [3.822, 2.5, 15.043], [0.818, 3.056, 12.642], [0.342, 3.855, 14.354], [8.928, 6.503, 14.237], [5.98, 3.23, 18.759], [6.374, 1.643, 12.664], [4.901, 4.911, 12.785], [7.422, 8.881, 16.86], [2.173, 1.712, 12.107], [5.876, 7.226, 11.968]]}, "run_times": ["melt and quench of 2 cells with the learned potential PET-MAD, 64 runs (164 atoms): 2,433 to 5,319 s each on 4 vCPUs (AMD EPYC, Intel Xeon).", "r²SCAN relaxation, 126 runs (164 atoms): 102 to 1,076 s each on 16 vCPUs (AMD EPYC, Intel Xeon).", "HSE06 single point, 4 runs (164 atoms): 652 to 1,494 s each on 16 vCPUs (AMD EPYC, Intel Xeon)."]}